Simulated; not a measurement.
{"material": "Er₃Si₅ on 4H-SiC(0001)", "family": "contacts to silicon carbide", "design": {"semiconductor": "4H-SiC", "face": "(0001)", "contact": "Er3Si5"}, "name": "Er₃Si₅ on 4H-SiC(0001)", "semiconductor": "4H-SiC", "semiconductor_face": "(0001)", "contact": "Er3Si5", "contact_structure": "AlB₂ type with ordered vacancies", "contact_space_group": "P-62m", "spin": "none, so any magnetic order is left out", "terminating_element": null, "segregated_element": null, "method": "Periodic cells of alternating semiconductor and contact, each with two interfaces and its own orientation of the contact, which takes the strain. The learned potential PET-MAD chose each cell's endings and arrangement. Our DFT code then relaxed all but the semiconductor's middle in r²SCAN (PAW, 480 eV). A barrier joins r²SCAN's Fermi level to the bulk's HSE06 band edges through the electrostatic potential in that middle, with spin–orbit coupling in the valence edge. It is the named face's, and the interface energy is the mean of that face's and the opposite one's. The interface energy is against the bulk semiconductor and the strained contact, whose strain energy is the learned potential's, at the chemical potentials given, and against the pure element for any added atoms. A relaxation has settled once its forces are under 0.12 eV/Å and the next step promises under 0.03 eV, or once they are under 0.35 eV/Å and two steps have gained under 0.03 eV.", "check_against_measurements": {"summary": "This method failed its comparison with measurements on such contacts. Against 8 published barriers of cleanly laid or reacted contacts on bare 6H-SiC, it was 0.39 eV off (root mean square), and 0.18 eV too high on average. Seven more, on oxygen-covered 3C-SiC, were 0.71 eV too low. Over all 15, the difference between two contacts was 0.51 eV off, which is worse than the 0.41 eV of predicting none, and had the right sign in only 12 of 23 pairs that differ by 0.2 eV or more. Most compounds, and interface energies, are unchecked. The calculated gaps are 0.11 to 0.14 eV under the measured ones in Hara's thesis (Kyoto University). So these values are this method's, and aren't known to be a real contact's.", "properties": {}}, "known_limit": "Where our DFT code holds a lanthanide's 4f shell in the core, it uses pslibrary's PAW files with an added f projector. That projector was set by agreement with VASP, so a repeat in VASP isn't wholly independent.", "notes": ["with one cell, the barrier is that of the arrangement found, and another search could give a different one", "on this polar face the barrier is rough, as the potential's slope in the semiconductor's middle is followed in a straight line to the face", "the 4f electrons of Er are held in the core, as for a trivalent atom", "every interface is clean and at 0 K; the search lets the outer 3 to 4 Å of each crystal mix, which for a reactive metal can take up most or all of the contact, as that may be only 11 Å thick", "the search is short and can miss the lowest arrangement, and the barriers have no image lowering or band bending", "the k-mesh is shifted to leave out the zone's centre, so states at a band's very edge aren't sampled; a negative barrier means that the Fermi level lies in the band, and its size is rough", "VASP supplied the band edges' small steps from the k-mesh to the true extrema, and the spin–orbit shift", "the learned potential was given Y in place of Er", "the search could add or remove outer atoms, so the element that meets the contact needn't be the one that usually ends this face"], "electron_barrier_eV": 1.7, "hole_barrier_eV": 1.43, "hse06_band_gap_eV": 3.14, "interface_energy_J_per_m2": 1.24, "values_are": "means over the cells", "cells_without_a_result": 0, "barrier_standard_error_eV": 0.27, "barrier_standard_error_is": "from the 0.27 eV by which such a contact's cells usually scatter", "chemical_potentials_against_the_elements_eV": {"Si": -0.36, "C": -0.36, "Er": -1.27}, "cells": [{"contact_face": "(0001)", "contact_strains_percent": [-5.7, -5.7], "area_angstrom2": 32.8, "formula": "C36Er12Si54", "electron_barrier_eV": 1.7, "hole_barrier_eV": 1.43, "interface_energy_J_per_m2": 1.24, "rough_electron_barrier_at_the_opposite_face_eV": 1.86, "k_mesh": [6, 6, 1], "largest_force_eV_per_angstrom": 0.1, "relaxation_settled": true, "thickest_mixed_layer_angstrom": 0.0, "contact_atoms": 30, "contact_atoms_over_3.6_angstrom_from_the_semiconductors": 23, "structure_from_the_learned_potential": {"lattice_angstrom": [[6.152, 0.0, 0.0], [-3.076, 5.327, 0.0], [2.509, -0.774, 40.421]], "species": ["Si", "Si", "Si", "Si", "Si", "Er", "Er", "Er", "C", "C", "C", "C", "Si", "Si", "Si", "Si", "C", "C", "C", "C", "Si", "Si", "Si", "Si", "C", "C", "C", "C", "Si", "Si", "Si", "Si", "C", "C", "C", "C", "Si", "Si", "Si", "Si", "C", "C", "C", "C", "Si", "Si", "Si", "Si", "C", "C", "C", "C", "Si", "Si", "Si", "Si", "C", "C", "C", "C", "Si", "Si", "Si", "Si", "C", "C", "C", "C", "Si", "Si", "Si", "Si", "C", "C", "C", "C", "Si", "Si", "Si", "Si", "Si", "Si", "Si", "Er", "Er", "Er", "Si", "Si", "Si", "Si", "Si", "Er", "Er", "Er", "Si", "Si", "Si", "Si", "Si", "Er", "Er", "Er"], "cartesian_positions_angstrom": [[-1.532, 2.676, -14.656], [1.54, 4.456, -14.608], [-0.767, 4.903, -14.583], [2.307, 2.234, -14.578], [0.012, 0.902, -14.578], [3.512, 4.265, -12.457], [3.798, 0.926, -12.448], [0.39, 2.848, -12.447], [-1.54, 2.662, -10.508], [-0.013, 5.303, -10.387], [1.558, 2.664, -10.381], [6.136, 0.017, -10.383], [1.536, 4.438, -9.774], [-1.527, 4.442, -9.768], [-0.004, 1.759, -9.769], [3.061, 1.783, -9.768], [-1.546, 4.43, -7.877], [3.085, 1.771, -7.877], [-0.005, 1.784, -7.877], [1.536, 4.438, -7.871], [1.537, 0.886, -7.252], [4.617, 0.883, -7.243], [3.071, 3.548, -7.243], [0.0, 3.554, -7.243], [-0.001, 3.552, -5.348], [1.538, 0.887, -5.354], [3.075, 3.55, -5.349], [4.615, 0.887, -5.348], [1.538, 4.439, -4.726], [3.076, 1.774, -4.727], [-1.539, 4.438, -4.727], [0.0, 1.776, -4.727], [1.538, 4.44, -2.836], [3.076, 1.776, -2.836], [-1.538, 4.44, -2.836], [0.0, 1.776, -2.836], [0.0, 0.0, -2.205], [-1.538, 2.664, -2.205], [3.076, 0.0, -2.205], [1.538, 2.664, -2.205], [0.0, 0.0, -0.312], [-1.538, 2.664, -0.312], [3.076, 0.0, -0.312], [1.538, 2.664, -0.312], [1.538, 4.44, 0.312], [3.076, 1.776, 0.312], [-1.538, 4.44, 0.312], [0.0, 1.776, 0.312], [1.538, 4.44, 2.199], [3.076, 1.776, 2.199], [-1.538, 4.44, 2.199], [0.0, 1.776, 2.199], [0.0, 3.552, 2.83], [1.538, 0.888, 2.83], [3.076, 3.552, 2.83], [4.614, 0.888, 2.83], [0.0, 3.552, 4.724], [1.539, 0.89, 4.727], [3.076, 3.552, 4.728], [4.614, 0.89, 4.727], [1.536, 4.44, 5.349], [3.076, 1.776, 5.353], [-1.536, 4.44, 5.349], [0.0, 1.779, 5.351], [0.001, 1.782, 7.24], [1.535, 4.439, 7.237], [-1.533, 4.439, 7.238], [3.076, 1.777, 7.243], [3.076, 5.328, 7.848], [4.61, 2.663, 7.879], [0.001, 5.333, 7.88], [1.543, 2.664, 7.881], [3.075, 5.33, 9.73], [4.606, 2.661, 9.779], [3.076, 0.009, 9.784], [1.545, 2.663, 9.784], [-0.0, 1.771, 10.367], [-1.546, 4.444, 10.368], [1.546, 4.447, 10.38], [3.077, 1.777, 10.524], [-0.01, 1.516, 12.711], [-1.772, 4.546, 12.713], [1.783, 4.57, 12.74], [3.086, 1.766, 13.687], [-0.042, 3.539, 14.891], [0.086, 0.064, 15.092], [0.984, 1.932, 17.07], [4.026, 3.657, 17.085], [1.693, 4.162, 17.149], [2.493, 0.159, 16.966], [4.773, 1.483, 16.995], [-0.117, 3.581, 19.28], [2.97, 1.986, 19.258], [0.061, 0.131, 19.261], [0.979, 1.908, 21.453], [4.041, 3.682, 21.452], [1.739, 4.128, 21.455], [2.506, 0.129, 21.453], [4.824, 1.471, 21.449], [-0.11, 3.588, 23.634], [2.975, 1.997, 23.635], [0.054, 0.128, 23.634]]}, "structure_relaxed_in_r2scan": {"lattice_angstrom": [[6.152, 0.0, 0.0], [-3.076, 5.327, 0.0], [2.508, -0.773, 40.168]], "species": ["Si", "Si", "Si", "Si", "Si", "Er", "Er", "Er", "C", "C", "C", "C", "Si", "Si", "Si", "Si", "C", "C", "C", "C", "Si", "Si", "Si", "Si", "C", "C", "C", "C", "Si", "Si", "Si", "Si", "C", "C", "C", "C", "Si", "Si", "Si", "Si", "C", "C", "C", "C", "Si", "Si", "Si", "Si", "C", "C", "C", "C", "Si", "Si", "Si", "Si", "C", "C", "C", "C", "Si", "Si", "Si", "Si", "C", "C", "C", "C", "Si", "Si", "Si", "Si", "C", "C", "C", "C", "Si", "Si", "Si", "Si", "Si", "Si", "Si", "Er", "Er", "Er", "Si", "Si", "Si", "Si", "Si", "Er", "Er", "Er", "Si", "Si", "Si", "Si", "Si", "Er", "Er", "Er"], "cartesian_positions_angstrom": [[-1.54, 2.676, -14.569], [1.54, 4.447, -14.514], [-0.774, 4.921, -14.492], [2.302, 2.213, -14.487], [0.025, 0.915, -14.491], [3.449, 4.177, -12.402], [3.904, 0.919, -12.389], [0.343, 2.949, -12.386], [-1.539, 2.664, -10.524], [-0.008, 5.29, -10.403], [1.57, 2.673, -10.397], [6.124, 0.022, -10.398], [1.538, 4.438, -9.764], [-1.533, 4.45, -9.782], [0.006, 1.762, -9.782], [3.061, 1.776, -9.781], [-1.548, 4.43, -7.888], [3.087, 1.77, -7.888], [-0.003, 1.787, -7.887], [1.537, 4.438, -7.865], [1.537, 0.887, -7.262], [4.618, 0.884, -7.247], [3.071, 3.548, -7.248], [-0.001, 3.556, -7.247], [-0.002, 3.552, -5.351], [1.538, 0.887, -5.362], [3.076, 3.548, -5.351], [4.616, 0.888, -5.351], [1.538, 4.439, -4.728], [3.076, 1.774, -4.728], [-1.539, 4.438, -4.728], [-0.0, 1.776, -4.728], [1.538, 4.44, -2.836], [3.076, 1.776, -2.836], [-1.538, 4.44, -2.836], [0.0, 1.776, -2.836], [0.0, 0.0, -2.205], [-1.538, 2.664, -2.205], [3.076, 0.0, -2.205], [1.538, 2.664, -2.205], [0.0, 0.0, -0.312], [-1.538, 2.664, -0.312], [3.076, 0.0, -0.312], [1.538, 2.664, -0.312], [1.538, 4.44, 0.312], [3.076, 1.776, 0.312], [-1.538, 4.44, 0.312], [0.0, 1.776, 0.312], [1.538, 4.44, 2.199], [3.076, 1.776, 2.199], [-1.538, 4.44, 2.199], [0.0, 1.776, 2.199], [0.0, 3.552, 2.83], [1.538, 0.888, 2.83], [3.076, 3.552, 2.83], [4.614, 0.888, 2.83], [-0.001, 3.552, 4.727], [1.538, 0.888, 4.731], [3.075, 3.552, 4.732], [4.613, 0.888, 4.732], [1.535, 4.438, 5.355], [3.075, 1.776, 5.358], [-1.536, 4.439, 5.356], [-0.0, 1.779, 5.356], [-0.001, 1.781, 7.251], [1.532, 4.438, 7.25], [-1.536, 4.438, 7.251], [3.075, 1.775, 7.255], [3.073, 5.327, 7.854], [4.607, 2.661, 7.893], [-0.001, 5.333, 7.896], [1.543, 2.662, 7.896], [3.07, 5.328, 9.741], [4.604, 2.659, 9.804], [3.075, 0.009, 9.81], [1.548, 2.66, 9.808], [0.0, 1.771, 10.369], [-1.548, 4.443, 10.366], [1.542, 4.442, 10.386], [3.077, 1.775, 10.583], [-0.002, 1.509, 12.727], [-1.812, 4.564, 12.724], [1.768, 4.554, 12.769], [3.104, 1.755, 13.678], [-0.066, 3.528, 14.908], [0.107, 0.082, 15.09], [0.983, 1.927, 17.023], [4.035, 3.658, 17.036], [1.714, 4.165, 17.124], [2.527, 0.193, 16.952], [4.758, 1.478, 16.978], [-0.139, 3.55, 19.201], [2.945, 2.035, 19.22], [0.103, 0.138, 19.198], [0.966, 1.906, 21.358], [4.049, 3.677, 21.361], [1.745, 4.133, 21.368], [2.514, 0.134, 21.356], [4.817, 1.459, 21.363], [-0.132, 3.55, 23.518], [2.948, 2.043, 23.508], [0.102, 0.128, 23.513]]}}], "notes_on_the_results": {"notes": ["the chemical potentials given are in the middle of the range that the two crystals allow; the search could add or remove atoms at those, as if from a reservoir, and the interface energy includes what that gained; had the two crystals been their only source, with pure elements left over, the same cells would give about 1.4 J/m², or less if those elements reacted in turn"]}, "run_times": ["structure search with the learned potential PET-MAD (102 atoms): 584 s on 16 vCPUs (AMD EPYC).", "r²SCAN relaxation in our DFT code (102 atoms): 80 s on 16 vCPUs (AMD EPYC).", "r²SCAN single point in our DFT code (102 atoms): 224 s on 16 vCPUs (AMD EPYC)."]}